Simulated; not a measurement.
{"formula": "KBO2", "space_group": "R-3c", "property": "orbital make-up of the electronic states", "method": {"name": "r²SCAN, with Löwdin's projections of the states", "program": "our DFT code", "known_error": "In our tests on 61 crystals, our DFT code and VASP agreed within 0.05 eV on a centre and 1 point on a share nine times in ten, but another choice of orbitals often changes a share by 10 to 60% of itself, and typically moves a centre by 0.1 eV, or by 0.3 for an early metal's d and 0.7 for a metal's p."}, "notes": ["Our DFT code projects the states on free atoms' orbitals, made orthogonal by Löwdin's method, and our own script averages over energy, so counts and shares are approximate.", "A shell's centre is the mean energy of the middle 80% of its filled states, over all its element's atoms, and its marks are the means around their 10% and 90% points. Its count includes its share of the bonds, so a formally empty shell has one too.", "What a shell has below the lowest energy that is counted, as in the 2s bands of N, O and F, is left out, so its count can be short.", "Energies are from the valence-band top, and states are counted down to −12 eV, or −17 for K 3p. A shell may have gaps between its marks, so its centre is a mean and needn't be a level. Weight in a distant band can pull a mark far out, and the centre too.", "The shares of the highest filled and the lowest empty state are means over any states that are degenerate with them. Those within 0.3 eV can differ, since a flatter band nearby can outweigh that state.", "The remaining notes are on the crystal's structure and ground state.", "The gap in r²SCAN is typically 20 to 30% too narrow, by our tests."], "caution": "Some of these results are doubtful; see the notes after them.", "structure": {"cell": {"a": 12.755, "c": 7.241}, "sites": [["K", "18e", 0.4391, 0, 0.25], ["B", "18e", 0.1132, 0, 0.25], ["O", "18e", 0.2163, 0, 0.25], ["O", "18e", 0.8917, 0, 0.25]], "relaxed_in": "r²SCAN", "starting_structure": "a measured one from the Crystallography Open Database"}, "values": {"filled_shells": {"K 3p": {"electrons_per_atom": 6.0, "centre_eV": -11.5, "lower_mark_eV": -11.7, "upper_mark_eV": -11.3}, "B 2p": {"electrons_per_atom": 1.1, "centre_eV": -4.75, "lower_mark_eV": -7.6, "upper_mark_eV": -1.7}, "O 2p": {"electrons_per_atom": 5.0, "centre_eV": -2.74, "lower_mark_eV": -7.1, "upper_mark_eV": -0.6}}, "shares_within_0.3_eV_of_the_valence_band_top_percent": {"O 2p": 97, "the rest": 3}, "shares_within_0.3_eV_of_the_conduction_band_bottom_percent": {"B 2p": 3, "O 2p": 2, "the rest": 95}, "shares_of_the_highest_filled_state_percent": {"O 2p": 98, "the rest": 2}, "shares_of_the_lowest_empty_state_percent": {"B 2p": 3, "the rest": 97}}, "ground_state": {"method": "r²SCAN", "program": "our DFT code", "energy_above_hull_meV_per_atom": 0, "magnetic_order": "none"}, "notes_on_the_results": {"notes": ["The highest energy at which K 3p holds most of the states is −11.27 eV, and the next band begins 3.35 eV above that.", "The rest of the states lies in shells that aren't named, such as most elements' outer s, or in no orbital, as between the atoms. At the conduction-band bottom it is so large that the named shells are a poor description. Most metals' empty p shells aren't projected on, so their neighbours' counts and shares take in part of that weight."]}, "run_times": {"this_property": ["Our DFT code, r²SCAN single point with density of states (24 atoms, 4×4×4 k-mesh, 9×9×9 k-mesh for the density of states): 24 s on 16 vCPUs (AMD EPYC)."]}}